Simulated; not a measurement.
{"material": "amorphous HfSiO₄", "defect": "Zr in place of Hf", "method": "These results are calculated by density functional theory, in the hybrid HSE06 unless a key names another functional. The film is modelled by 6 periodic cells, with no surface, which were chosen from 8 for a low energy, a wide gap and few dangling bonds. First the learned potential PET-MAD-S 1.6 quenched them from the melt at about 70 K/ps, with springs to keep hot anions from pairing. r²SCAN then aged each by keeping whichever of over 100 local disturbances lowered it, and r²SCAN+rVV10 relaxed it to zero stress. Plain r²SCAN then relaxed its atoms once more. Each site is a random Hf atom of a cell. The film only relaxes about the defect, and isn't melted or annealed with it, so an impurity that was there during growth may be bonded otherwise. Our plane-wave PAW DFT code relaxed each charge at fixed volume and spin, first in r²SCAN (500 eV) from distorted starts and from the neighbouring charges' structures, and then in HSE06 (450 eV) from the best of those, at Γ. Spin–orbit coupling and zero-point motion are left out. Charged cells have Kumagai and Oba's correction, and vertical levels that of Gake et al., both in our own code, with the film's dielectric constants from perturbation theory in r²SCAN, at Γ in one to three of its cells.", "known_error": "In our tests, mostly on vacancies, H and main-group guests in oxides and nitrides, a site's thermodynamic level in HSE06 moved by 0.05 eV in VASP at the same structures (root mean square), by 0.2 in a cell four times as large, and by 0.2 with 60% more starts, which moved a mean of six sites by 0.1. Most hardly moved, and a few by 1 eV or more. Those starts moved HSE06's vertical levels by 0.4 eV, and formation energies in both HSE06 and r²SCAN by 0.2, apart from two sites in Si₃N₄. Where we compared them, HSE06's gaps of such cells lay from about 1.5 eV under measured ones (SiO₂ and AlN) to about 1 over (Nb₂O₅), so whether a level near an edge is in a real film's gap isn't settled.", "check_against_measurements": "In HSE06, eleven vertical levels in amorphous oxides were 0.9 eV from measured absorption, photoemission and detrapping energies (root mean square), which misses our bar of 0.6, though an absorption also has the attraction that these leave out. The error in a change was 1.2 eV, against 2.1 for predicting none. HSE06's thermodynamic levels in two silicate glasses failed against redox potentials in melts: under 80% of pairs were in order, and changes were worse than predicting none. A melt compensates each charge and these cells don't, and the errors follow the defect's charge, by about 1 eV for each unit.", "definitions": "A level is the Fermi level at which two relaxed charges are equal in energy, whatever barrier lies between them. A vertical level keeps the atoms of its first charge, and has no attraction between electron and hole. Each method's edges are its own highest filled and lowest empty levels of the same cell with nothing added. They can be tail states, and they and the film's own traps can lie on the miscoordinated atoms that a fast quench leaves. U is the level at which a charge gains an electron less that at which it loses one. It is given only at sites where every carrier is on or beside the defect, and the spin on the Zr changes in both steps with no bond between anions made or broken, so its mean needn't be the difference of the mean levels. A carrier counts as spread if under about half of it lies in a sphere of 15 atoms' volume. So small a cell can't hold a shallow, hydrogen-like state. A state with no unpaired electron is spin-restricted. Each method has its own state of each charge, which is the lowest that it found, except that one with a spread carrier has to be 0.7 eV lower to count, and one with a carrier trapped elsewhere 0.5 eV. Charges that weren't tried can be lower, as the film itself can trap further carriers. A bond is any contact within 0.45 Å of the covalent radii's sum that no third atom bridges at over 80°. Formation energies have the Fermi level at the method's own valence edge, and exchange atoms with ω-Zr and hcp Hf. They leave out what the glass itself gained, where undoing the defect shows a gain. If the Zr held all the change, its formal valence would be the charge plus 4. An atom's spin or share is that in its Voronoi cell.", "charges_tried": ["+1", "0", "−1"], "site": "4 of 6", "place_angstrom": [3.83, 8.27, 1.97], "bonds_of_the_Hf_that_was_there_in_r2scan": "O at 1.96, O at 1.97, O at 1.98, O at 2.09, O at 2.18 Å", "the_host_cells_atoms_by_number_of_bonds_in_r2scan": {"Hf": {"5": 4, "6": 9, "7": 5}, "O": {"2": 37, "3": 33, "4": 2}, "Si": {"4": 18}}, "structure_before_relaxing_made_from_the_r2scan_host": {"lattice_angstrom": [[11.671, 0.136, -0.065], [0.136, 11.793, 0.113], [-0.066, 0.114, 11.023]], "positions_angstrom": {"Hf1": [11.41, 11.2, 8.56], "Hf2": [4.65, 9.94, 5.41], "Hf3": [6.62, 8.73, 2.95], "Hf4": [5.67, 0.86, 3.98], "Hf5": [9.27, 8.8, 1.05], "Hf6": [10.23, 3.2, 1.16], "Hf7": [5.29, 6.45, 5.55], "Hf8": [5.61, 5.52, 9.22], "Hf9": [6.31, 8.98, 8.08], "Hf10": [10.28, 2.3, 8.36], "Hf11": [6.39, 11.01, 0.47], "Hf12": [8.24, 10.66, 5.15], "Hf13": [5.71, 2.35, 0.66], "Hf14": [7.97, 11.83, 8.65], "Hf15": [9.15, 7.39, 5.7], "Hf16": [7.79, 4.68, 6.71], "Hf17": [9.25, 2.15, 4.93], "O18": [7.54, 10.64, 6.95], "O19": [0.67, 1.09, 8.43], "O20": [11.48, 3.58, 7.49], "O21": [1.17, 6.86, 9.68], "O22": [1.81, 2.32, 6.34], "O23": [0.93, 4.69, 5.54], "O24": [10.71, 7.82, 8.32], "O25": [3.38, 10.98, 4.02], "O26": [9.76, 3.53, 10.1], "O27": [8.96, 8.13, 10.3], "O28": [9.8, 1.26, 1.34], "O29": [9.29, 5.88, 3.7], "O30": [0.27, 10.84, 6.74], "O31": [4.72, 10.29, 7.57], "O32": [9.98, 5.2, 1.3], "O33": [6.14, 0.87, 2.03], "O34": [3.28, 0.73, 7.89], "O35": [2.2, 9.01, 2.75], "O36": [5.1, 0.8, 10.74], "O37": [0.75, 9.47, 9.25], "O38": [7.55, 3.04, 0.27], "O39": [1.28, 7.79, 7.23], "O40": [2.63, 3.85, 2.88], "O41": [7.49, 4.55, 8.91], "O42": [5.82, 8.44, 6.19], "O43": [0.48, 3.04, 1.47], "O44": [7.77, 3.82, 4.8], "O45": [8.24, 8.19, 7.69], "O46": [6.71, 10.28, 9.63], "O47": [8.19, 11.91, 10.83], "O48": [2.85, 3.02, 0.34], "O49": [10.01, 11.86, 4.85], "O50": [3.21, 7.4, 0.32], "O51": [4.95, 3.49, 9.88], "O52": [6.02, 0.78, 8.04], "O53": [11.15, 2.63, 5.03], "O54": [9.58, 10.19, 8.83], "O55": [1.72, 5.28, 0.78], "O56": [2.62, 9.2, 5.48], "O57": [9.0, 2.96, 6.75], "O58": [11.02, 7.04, 5.2], "O59": [4.76, 8.36, 3.94], "O60": [8.16, 2.05, 8.95], "O61": [5.77, 5.23, 7.15], "O62": [3.35, 5.34, 9.81], "O63": [4.64, 2.51, 4.15], "O64": [10.49, 0.72, 9.95], "O65": [5.55, 7.44, 8.97], "O66": [5.17, 9.63, 1.46], "O67": [9.67, 0.57, 7.51], "O68": [6.45, 5.68, 0.0], "O69": [5.45, 6.95, 2.13], "O70": [7.2, 4.95, 2.42], "O71": [1.85, 6.92, 4.72], "O72": [10.32, 10.45, 0.78], "O73": [4.59, 5.15, 4.21], "O74": [0.56, 10.4, 4.23], "O75": [7.75, 9.99, 1.79], "O76": [9.26, 3.27, 3.03], "O77": [0.17, 5.55, 3.18], "O78": [9.28, 5.81, 6.89], "O79": [6.27, 10.54, 4.17], "O80": [7.31, 6.32, 5.37], "O81": [7.77, 7.42, 1.72], "O82": [2.49, 3.04, 8.75], "O83": [10.49, 7.73, 2.14], "O84": [10.0, 9.55, 5.61], "O85": [8.04, 8.71, 4.37], "O86": [7.51, 0.94, 4.7], "O87": [4.97, 3.69, 1.9], "O88": [4.8, 0.22, 5.76], "O89": [3.67, 6.99, 6.59], "Si90": [9.37, 8.56, 8.81], "Si91": [6.72, 6.18, 1.47], "Si92": [3.33, 3.66, 9.94], "Si93": [0.61, 7.98, 8.66], "Si94": [10.43, 6.18, 2.49], "Si95": [9.82, 11.92, 0.34], "Si96": [11.12, 10.73, 5.34], "Si97": [4.7, 0.16, 7.4], "Si98": [4.22, 3.85, 3.33], "Si99": [2.11, 9.98, 4.02], "Si100": [0.49, 3.26, 6.1], "Si101": [2.05, 1.76, 7.84], "Si102": [0.53, 5.99, 4.7], "Si103": [2.3, 6.34, 10.68], "Si104": [8.12, 3.38, 9.85], "Si105": [1.89, 3.8, 1.45], "Si106": [8.33, 4.56, 3.47], "Si107": [2.34, 7.66, 6.06], "Zr108": [3.83, 8.27, 1.97]}}, "gap_in_hse06_ev": 5.93, "gap_in_r2scan_ev": 4.77, "levels": [{"charges": "+1/0", "above_valence_edge_in_hse06_ev": 0.89, "below_conduction_edge_in_hse06_ev": 5.05, "above_valence_edge_in_r2scan_ev": 0.18, "notes_on_hse06": ["Here a carrier lies mainly on the film's atoms beyond the defect's first neighbours at charge +1, in a trap that the film has anyway or that the defect made."]}, {"charges": "0/−1", "above_valence_edge_in_hse06_ev": 5.26, "below_conduction_edge_in_hse06_ev": 0.67, "above_valence_edge_in_r2scan_ev": 4.41}], "vertical_levels": [{"from_charge": "0", "to_charge": "−1", "above_valence_edge_in_hse06_ev": 6.27, "below_conduction_edge_in_hse06_ev": -0.34, "notes_on_hse06": ["Here it lies within the conduction band."]}, {"from_charge": "−1", "to_charge": "0", "above_valence_edge_in_hse06_ev": 4.13, "below_conduction_edge_in_hse06_ev": 1.8}], "states_in_hse06": [{"charge": "+1", "unpaired_electrons": 1, "carriers": "some trapped elsewhere in the film", "lowest_of_the_charges_tried_at_fermi_levels": "below 0.89 eV", "formation_energy_in_r2scan_ev": -0.02, "correction_included_in_hse06_ev": 0.12, "bonds_of_the_added_Zr": "O at 1.96, O at 1.96, O at 1.99, O at 2.13, O at 2.19 Å", "atoms_with_most_spin": [{"atom": "O36", "spin": 0.78, "from_the_added_atom_angstrom": 4.9, "bonds": "Hf at 2.09, Hf at 2.11 Å"}, {"atom": "O33", "spin": 0.2, "from_the_added_atom_angstrom": 4.9, "bonds": "Hf at 2.10, Hf at 2.11, Hf at 2.28 Å"}], "other_minima": [{"uncorrected_energy_over_this_in_hse06_ev": 0.52, "unpaired_electrons": 1}], "unpaired_electrons_tried_in_either_method": [1], "starts": {"HSE06": 3, "r²SCAN": 8}, "largest_force_ev_per_angstrom": 0.017, "relaxed_positions_of_atoms_that_moved_over_0.15_angstrom": {"Hf4": [5.52, 0.77, 3.95], "Hf13": [5.57, 2.48, 0.65], "O33": [5.86, 0.79, 1.87], "O35": [2.25, 9.17, 2.75], "O36": [4.94, 0.74, 10.83], "O43": [0.57, 2.93, 1.42], "O48": [3.02, 3.01, 0.36], "O52": [5.93, 0.71, 8.23], "O74": [0.61, 10.57, 4.23], "O86": [7.43, 0.92, 4.54], "O89": [3.73, 7.2, 6.55], "Si99": [2.16, 10.14, 4.02]}}, {"charge": "0", "unpaired_electrons": 0, "lowest_of_the_charges_tried_at_fermi_levels": "above 0.89 eV and below 5.26 eV", "formation_energy_in_r2scan_ev": 0.16, "bonds_of_the_added_Zr": "O at 1.96, O at 1.97, O at 1.99, O at 2.11, O at 2.19 Å", "unpaired_electrons_tried_in_either_method": [0], "starts": {"HSE06": 1, "r²SCAN": 9}, "largest_force_ev_per_angstrom": 0.013}, {"charge": "−1", "unpaired_electrons": 1, "carriers": "on or beside the defect", "lowest_of_the_charges_tried_at_fermi_levels": "above 5.26 eV", "formation_energy_in_r2scan_ev": 4.58, "correction_included_in_hse06_ev": 0.23, "bonds_of_the_added_Zr": "O at 1.99, O at 2.00, O at 2.07, O at 2.14, O at 2.27 Å", "atoms_with_most_spin": [{"atom": "Zr108", "spin": 0.42}, {"atom": "Hf3", "spin": 0.23, "from_the_added_atom_angstrom": 2.9, "bonds": "O at 2.10, O at 2.11, O at 2.15, O at 2.16, O at 2.21, O at 2.23, O at 2.24 Å"}], "unpaired_electrons_tried_in_either_method": [1], "starts": {"HSE06": 1, "r²SCAN": 6}, "largest_force_ev_per_angstrom": 0.02, "relaxed_positions_of_atoms_that_moved_over_0.15_angstrom": {"O59": [4.73, 8.24, 4.09]}}]}